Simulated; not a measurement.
{"film": "amorphous InGaZnO₄", "defect": "one added H", "method": "Plane-wave PAW DFT in VASP 6.6.1, with the potentials In_d, Ga_d_GW, Zn, O and H, at 450 eV, in a periodic amorphous cell of about 72 metal atoms, made self-consistent at the one k-point (¼, ¼, ¼). Each run begins with a rough one in PBEsol, which in a charged cell gives a BRMIX warning, as it starts from neutral atoms. Every run is a single point at a structure that r²SCAN relaxed in our DFT code, in a cell that a learned potential had quenched. A defect's structure is a minimum from a search about one site. It needn't be the lowest there, nor its charge the stable one. The cell has one defect for about 100 O, and a uniform background cancels any charge. Its O are matched to the perfect film's by the least movement, which also names any vacant site, and a distance from the defect is from the nearest of that site and its H. r²SCAN and LAK are meta-GGAs, and HSE06 is a screened hybrid. A shift is a core electron's binding energy, as XPS sees it, less its element's mean in the perfect cell. An initial-state shift has no hole, and is that of the depth of r²SCAN's 1s level, for the metals too. A shift with the hole comes from the cost in total energy of taking an electron from one atom's O 1s, In 3d, Ga 2p or Zn 2p shell and out of the cell, while the valence electrons relax, without spin, and the atoms and the other core electrons are held. That cost less the 1s level's depth is set against its mean over eight O, or two atoms of that metal, drawn at random from the perfect cell, and the difference is added to the initial-state shift. A defect's cell is aligned with the perfect one on the levels of the half of the atoms that lie furthest from the defect. The atoms described are any hydroxyl's O, the nearest metal to any H on metal and, where electrons are trapped, the nearby metal or pair of metals whose spheres gain most s electrons in r²SCAN. Beside an H, those must also match the metals that hold the electrons in our DFT code. If that leaves no O or no metal, the most changed one is added, which is that within 4 Å whose 1s level the defect moves most, up or down. In, Ga and Zn count as bonded to O within 2.65, 2.35 and 2.5 Å, and to H within 2.45, 2.2 and 2.25, and H to O within 1.3.", "film's_making": "The film is modelled by 8 cubic, periodic and stoichiometric cells of 168 atoms, with no surface and no hydrogen of their own. A learned potential cooled each from a melt, at 10 K/ps from 1,900 to 700 K, at no pressure. r²SCAN relaxed the cells to zero pressure, though a cube keeps a shear stress of about 1 GPa, and aged them: it put a vacancy (neutral, and +2) or a proton at each O, or a hydride beside each metal atom, relaxed, undid that and relaxed again, and kept any form that was over 0.04 eV lower with no O–O or metal–metal bond. A wider search can still find lower ones. A sputtered or ALD film isn't made so, and its structure may differ.", "known_errors": "An initial-state shift can have the wrong sign beside a defect: in our first 450 or so defects, r²SCAN's hole added 0.4 to 1.0 eV at a hydroxyl, and took 0.3 to 1.0 eV from a metal with trapped electrons, 0.2 ± 0.1 from a hydride's metal and 0.1 ± 0.2 from an O beside a vacancy. Beside a charged defect that was alone, with no free carriers, the shifts would be roughly 0.2 eV higher for each positive charge and lower for each negative one, which can be 100% of them, and that isn't added. The few drawn atoms leave the zero of the shifts with a hole unsure by about 0.04 eV, or 8% of a shift of 0.5 eV. In five defects' cells, a cutoff of 600 eV or four k-points moved r²SCAN's shifts by at most 0.01 eV, or 2% of their mean size. Between gases, such shifts were within about 5% of those of PySCF with all electrons, though each metal had only two or three gases. No larger cell was tried, and no second code has repeated a film.", "lab_check": "Against hydroxyls' measured O 1s shifts in eight crystalline hydroxides and oxyhydroxides, r²SCAN's were 14% (0.16 eV) off on average, mostly too small, which passes our bar of 25%. LAK's and HSE06's were 12% off. In amorphous InGaZnO₄, ZnGa₂O₄ and ZnAl₂O₄, seven separations of O 1s from a metal's line, less the same in that metal's own oxide, were 92% (0.23 eV) off in r²SCAN, which misses that bar, though the sources themselves scatter by 0.1 to 0.3 eV. The shifts of metal–metal bonds in GaSe and InSe had the right sign and were 33% too small, but are too few for a test. No shift at a vacancy or a hydride was checked.", "series": "XPS shifts: added H atoms in amorphous InGaZnO₄", "cell": {"name": "cell 5, site 92", "atoms_with_no_defect": "In24 Ga24 Zn24 O96", "side_Å": 12.84, "film's_density_g/cm³": 5.84}, "charge": "−1", "hydrogen_is": "H on metal", "atoms_within_4_Å_of_the_defect_or_described_below,_by_their_numbers_in_this_cell,_xyz_in_Å": "H 168: 0.00 0.00 0.00; In 23: -0.98 0.46 1.35; Ga 28: 1.13 -0.53 -1.41; O 76: 1.39 -1.88 -0.19; O 109: -0.37 -0.22 -2.44; O 161: -2.05 1.57 -0.23; O 148: 2.15 0.96 -1.50; O 92: 0.46 -0.77 2.65; O 147: 1.50 2.14 1.01; Ga 32: 1.63 -1.73 1.61; O 93: -1.25 -2.97 -1.07; In 13: 1.54 2.89 -1.03; In 3: -1.29 1.53 -2.88; O 106: -0.71 1.77 3.01; O 153: -2.34 -0.42 2.66; O 118: 3.16 -0.65 1.56; Ga 42: -2.41 -2.68 0.29; Ga 47: 2.99 1.22 1.66; O 112: -3.44 -1.16 0.23; O 162: 1.69 -1.88 -2.68; O 111: -0.21 3.10 -2.14; In 2: -0.73 -2.13 -3.14; Ga 46: -2.09 3.39 -0.09; In 18: -3.86 0.62 -0.83", "about_this_form": ["This form came from a search for H on metal, which usually isn't the lowest at this charge: in r²SCAN a hydroxyl beside a metal–metal bond is often lower."], "atoms": [{"line": "O 1s of atom 76", "is": "the most changed O within 4 Å", "neighbours_(and_how_many_O_each_metal_has)": "Ga at 1.82 Å (4 O), Ga at 1.84 Å (4 O), Ga at 2.01 Å (5 O)", "from_the_defect_Å": 2.35, "in_the_perfect_film": "Ga at 1.83 Å (4 O), Ga at 1.89 Å (4 O), In at 2.16 Å (6 O)", "moved_from_there_Å": 1.42, "initial-state_shift_in_r²SCAN_eV": -0.36, "of_which_the_change_from_the_perfect_film_eV": -0.8, "shift_with_the_hole_eV": {"r²SCAN": -0.19, "LAK": -0.21, "HSE06": -0.18}}, {"line": "In 3d of atom 23", "is": "the nearest metal to an H on metal", "neighbours": "O at 2.08, 2.14, 2.21 and 2.30 Å; H at 1.73 Å; nearest metal Zn at 3.23 Å", "from_the_defect_Å": 1.73, "in_the_perfect_film": "O at 2.11, 2.15, 2.16, 2.17, 2.27 and 2.56 Å; nearest metal Ga at 3.10 Å", "moved_from_there_Å": 0.22, "initial-state_shift_in_r²SCAN_eV": 0.37, "of_which_the_change_from_the_perfect_film_eV": -0.05, "shift_with_the_hole_eV": {"r²SCAN": 0.13, "LAK": 0.16, "HSE06": 0.13}}], "other_atoms_within_4_Å": {"columns": "the atom (and its neighbours), its distance from the defect in Å, its initial-state shift in r²SCAN, and the change in that from the perfect film, in eV", "rows": ["Ga 28 (4 O and 1 H, was 4 O) 1.88 -0.13 -0.17", "O 109 (In2Ga) 2.48 -0.10 -0.22", "O 161 (In2Ga) 2.60 0.20 -0.37", "O 148 (In2Ga) 2.79 0.00 -0.17", "O 92 (In3Ga) 2.80 0.32 0.12", "O 147 (In2Ga, was In3Ga) 2.80 0.06 -0.40", "Ga 32 (4 O) 2.87 0.04 -0.28", "O 93 (InGa2) 3.39 -0.64 -0.09", "In 13 (5 O, was 6 O) 3.43 0.12 -0.17", "In 3 (4 O) 3.51 0.08 -0.01", "O 106 (In3Zn) 3.56 0.21 0.09", "O 153 (In3Zn) 3.56 -0.35 0.15", "O 118 (Ga2Zn) 3.58 0.24 -0.27", "Ga 42 (4 O) 3.61 -0.17 0.02", "Ga 47 (4 O) 3.63 -0.11 -0.19", "O 112 (In2Ga) 3.64 -0.12 0.03", "O 162 (InGa2Zn, was Ga2Zn) 3.69 0.01 -0.59", "O 111 (In2Ga) 3.77 0.11 -0.06", "In 2 (6 O, was 5 O) 3.86 -0.55 -0.15", "Ga 46 (4 O) 3.99 0.12 -0.20", "In 18 (6 O) 4.00 -0.14 -0.16"]}, "initial-state_shifts_in_r²SCAN_of_the_cell's_96_O": {"mean_change_from_the_perfect_film_of_the_13_within_4_Å_eV": -0.2, "greatest_eV": {"here": 0.63, "at_the_same_sites_in_the_perfect_film": 0.68}, "number_over_+0.8_eV": {"here": 0, "at_the_same_sites_in_the_perfect_film": 0}}, "rough_addition_to_the_shifts_beside_the_defect_if_it_were_alone,_with_no_background_or_free_carriers,_as_a_point_charge_in_the_film's_calculated_static_permittivity_eV": -0.2, "mean_seconds_for_one_hole_on_16_vCPUs,_with_the_last_two_starting_from_r²SCAN's_orbitals": {"the start in PBEsol": 315, "r²SCAN": 708, "LAK": 722, "HSE06": 3249}, "run_times": ["r²SCAN ground state, with core levels and field gradients, in VASP, 2 runs (168 to 169 atoms): 502 to 1,028 s each on 16 vCPUs (AMD EPYC, Intel Xeon).", "single points with a core hole in r²SCAN, then LAK, then HSE06, in VASP, 2 runs (169 atoms): 3,557 to 6,437 s each on 16 vCPUs (Intel Xeon).", "LAK ground state, with core levels and field gradients, in VASP (169 atoms): 789 s on 16 vCPUs (AMD EPYC).", "HSE06 ground state, with core levels and field gradients, in VASP (169 atoms): 3,056 s on 16 vCPUs (AMD EPYC)."]}